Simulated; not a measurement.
{"formula": "Ga3AlP4", "space_group": "I-42m", "property": "point defect", "of": {"defect": "interstitial P"}, "method": {"name": "r²SCAN supercell at one k-point, searched from several starting structures in PBEsol, corrected for its size, and set against HSE06's band edges", "program": "VASP 6.6.1, with our DFT code for the band edges and the permittivity, and pydefect 0.10.1 for the correction", "known_error": "This sort of defect wasn't checked systematically, but donors' levels deeper than 0.1 eV were 0.4 eV from measured ones on average, and anion vacancies' 0.6 eV; formation energies were 0.5 eV off for Schottky and Frenkel pairs, nearly all in halides, and a like calculation of neutral oxygen vacancies was 0.8 eV off."}, "notes": ["The remaining notes are on the crystal's structure and ground state.", "The gap in r²SCAN is typically 20 to 30% too narrow, by our tests."], "caution": "Some of these results are doubtful; see the notes after them.", "values": {"host_band_gap_eV": 2.29, "stable_charges": [1, 0, -1], "transition_levels": [{"charges": "+1/0", "above_valence_band_eV": 1.12, "below_conduction_band_eV": 1.17}, {"charges": "0/-1", "above_valence_band_eV": 1.3, "below_conduction_band_eV": 0.99}], "formation_energy_with_fermi_level_at_valence_band_top_eV": {"+1": 2.45, "0": 3.57, "-1": 4.86}, "formation_energy_with_fermi_level_in_mid_gap_eV": 3.57, "growth_for_these_energies": {"favours_the_defect": "most", "chemical_potentials_from_elements_at_0_K_eV": {"P": 0.0}, "in_equilibrium_with": ["elemental P"]}, "opposite_growth": {"chemical_potentials_from_elements_at_0_K_eV": {"P": -1.05}, "in_equilibrium_with": ["elemental Ga", "solid GaP from the Materials Project"], "adds_to_formation_energy_eV": 1.05}, "unpaired_electrons": {"+1": 0, "0": 1, "-1": 0}, "capture_of_a_carrier": {"charge_before": 1, "captures": "electron", "zero_phonon_line_eV": 1.17, "relaxation_energy_eV": 0.68, "mean_phonon_energy_meV": 16, "huang_rhys_factor": 41.7, "classical_barrier_to_nonradiative_capture_eV": 0.09, "emission_peak_if_radiative_eV": 0.49, "emission_width_at_300_K_eV": 0.45}}, "structure": {"cell": {"a": 5.459, "c": 10.918}, "sites": [["Ga", "2a", 0, 0, 0], ["Ga", "4d", 0, 0.5, 0.25], ["Al", "2b", 0, 0, 0.5], ["P", "8i", 0.2503, 0.2503, 0.375]], "relaxed_in": "r²SCAN", "starting_structure": "a calculated one from the Alexandria database"}, "ground_state": {"method": "r²SCAN", "program": "our DFT code", "energy_above_hull_meV_per_atom": 3, "magnetic_order": "none"}, "notes_on_the_results": {"notes": ["Charges from +1 to −3 were calculated, in a supercell of 48 atoms whose images lie 10.2 Å apart. There, at one mean-value k-point, away from Γ, VASP relaxed 17 defect structures with PBEsol, and then, with r²SCAN, the best at each charge that the defect held. A relaxation stops, often at its first step in the second functional, once it is predicted to gain under 4 meV more in the first or 8 meV in the second, and that gain is counted. One that runs out of steps may have up to 50 meV left. The size correction (after Kumagai and Oba) uses a static permittivity of 10.9.", "Aligned by the mean electrostatic potential, HSE06's valence-band top lies 0.27 eV below r²SCAN's, and its conduction-band bottom 0.12 eV above r²SCAN's, whose gap is 1.89 eV with the supercell's settings. Unless it is said below, a deep level stays put while those edges move, so its depth changes by that edge's shift.", "At a charge of −1, it has 1 P at 2.23 Å, 2 Ga at 2.24 to 2.40 Å and 1 Al at 2.42 Å, and one P atom has moved 1.2 Å away from it. At a charge of 0, with one unpaired electron and 67% of the atoms' spin on two P, it has 1 P at 2.14 Å, 2 Ga at 2.27 to 2.49 Å and 1 Al at 2.47 Å, and one P atom has moved 1.2 Å away from it. At a charge of +1, it has 2 P at 2.20 Å and 1 Ga at 2.23 Å, and one Ga atom has moved 0.9 Å away from it.", "These energies put the crystal 3 meV per atom above its competing phases of other formulas, which is within the functional's error, so it is taken as level with them, which narrows the chemical potentials' range or fixes them.", "At a charge of +1 the defect can capture an electron from the conduction-band bottom, which frees 1.17 eV. The atoms then move, by 12.8 amu^½ Å in mass-weighted distance, and give 0.68 eV to phonons, so the emission peaks at 0.49 eV. Of that relaxation, 0.04 eV is the correction for the cell's size, mostly for the ions' polarisation beyond it. The motion and its forces are only those within the cell. By the forces that set off that motion, the phonons' mean energy is 16 meV, and so the Huang–Rhys factor is 42. That makes the band 0.25 eV wide at half its height in the cold, and 0.45 eV at 300 K. The two states' parabolas cross 0.09 eV up, which is the classical barrier to capture without light. Any error in HSE06's gap passes into these energies. Stiff modes rule the phonons' mean energy, so the Huang–Rhys factor is a lower bound. In our tests in GaN, this method's emission peaks were 0.15 to 0.9 eV too low.", "With the Fermi level at the valence-band top, the formation energy is 11.49 eV at a charge of −3. By these runs that charge is never stable, and in a larger cell the defect may not keep it.", "The charge 0 is stable by only 0.09 eV, which is within this method's error, so it may not be stable at all. Each charge's spin was chosen at a k-point that splits degenerate levels, and in PBEsol unless another came close there, so a higher one may be the true one. Only its likeliest places were calculated, so a lower one may have been missed. Only the nearest neighbours are listed, so longer bonds may be left out."]}, "run_times": {"this_property": ["Our DFT code, r²SCAN single point (8 atoms, 75 k-points): 3 s on 4 vCPUs (AMD EPYC 9R45).", "Our DFT code, HSE06 single point with band energies (8 atoms, 75 k-points, bands at 3 k-points): 34 s on 16 vCPUs (AMD EPYC).", "Our DFT code, r²SCAN single point with band energies (8 atoms, 147 k-points, bands at 4 k-points): 13 s on 4 vCPUs (Intel Xeon Platinum 8259CL).", "Our DFT code, r²SCAN DFPT Γ-point phonons, permittivity and Born charges with their ground state (8 atoms, 5×5×5 k-mesh, further k-points of its own for the field's response): 97 s on 4 vCPUs (Intel Xeon Platinum 8259CL).", "pydefect, finite-size charge corrections, 25 runs: 2 to 3 s each on 4 vCPUs (AMD EPYC), summing to 51 s.", "Its runs, timed or not, include those on the perfect crystal, and any on an element, but not those behind its hull of competing phases."]}}